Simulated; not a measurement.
{"formula": "Co2Ge", "space_group": "Pnma", "property": "surface energy and work function", "of": {"face": "(0 0 1)", "termination": "Co, with Ge at 0.30 Å beneath it as cut"}, "method": {"name": "r²SCAN on a slab", "program": "dft", "known_error": "In our r²SCAN tests on four faces of Fe and Ni, work functions were 0.25 to 1.0 eV too low, and Fe's mean surface energy matched measurement; other magnets' are untested."}, "notes": ["The slab was started in the crystal's magnetic order, and no other was tried at the face.", "The surface stress is rough: in our test on one face of a metal, it went from 0.8 to 1.9 N/m with the mesh and the thickness.", "The moments are sizes, for each element's outermost atoms, however deep those lie. Each is within a sphere whose radius is about 0.4 of its atom's shortest bond, so a change in that bond at the face changes the value by that alone.", "The cut breaks 31.5 Co–Co (2.52 to 2.73 Å) and 31.5 Co–Ge (2.33 to 2.49 Å) bonds per nm², for the two new faces together.", "The slab is bare and stoichiometric. A learned potential (PET-OMat) chose its cut and starting positions, from which r²SCAN relaxed it. A reconstruction may have been missed, and no other thickness was tried.", "The remaining notes are on the crystal's structure and ground state.", "r²SCAN puts the magnetic metals Cr, Fe and Co too low in energy beside many of their compounds, so one that has been made can seem unstable, most of all where that element is among its competing phases.", "r²SCAN can give a metal moments that are too large, or that the real one lacks, and can choose the wrong order."], "structure": {"cell": {"a": 4.988, "b": 3.819, "c": 7.144}, "sites": [["Co", "4c", 0.0365, 0.25, 0.2236], ["Co", "4c", 0.1743, 0.25, 0.5624], ["Ge", "4c", 0.2033, 0.25, 0.8954]], "relaxed_in": "r²SCAN", "starting_structure": "a calculated one from the Materials Project", "slab": {"atoms": 24, "thickness_A": 14.3, "surface_cell": {"a": 3.82, "b": 4.99, "gamma": 90.0}}}, "values": {"surface_energy_J_per_m2": 1.52, "work_function_eV": 4.64, "tensile_surface_stress_averaged_over_directions_N_per_m": 2.6, "outer_atoms_move_out_from_slab_middle_A": {"Co": -0.18}, "moment_within_spheres_of_topmost_atoms_μB": {"Co": 1.78}, "their_moment_within_spheres_in_the_crystal_μB": {"Co": 0.73}}, "ground_state": {"method": "r²SCAN", "program": "dft", "energy_above_hull_meV_per_atom": 81, "magnetic_order": "ferromagnetic"}, "run_times": {"this_property": ["The learned potential PET-OMat, first guess at the structure, which DFT may not use (12 atoms): 8 s on 4 vCPUs (AMD EPYC).", "The learned potential PET-OMat, screening and relaxations of candidate slabs, 3 runs (at most 96 atoms): from 37 s (1 face) to 3.0 min (14 faces) on 16 vCPUs, summing to 4.4 min.", "r²SCAN relaxation in a fixed cell, 3 runs (spin-polarised, cell with vacuum): from 1.9 min (24 atoms, 80 k-points, 8 steps) to 6.9 min (60 atoms, 24 k-points, 7 steps) on 16 vCPUs (AMD EPYC), summing to 15 min.", "r²SCAN single point, 6 runs (spin-polarised): from 39 s (12 atoms, 1,650 k-points) to 4.0 min (60 atoms, 48 k-points, cell with vacuum) on 16 vCPUs (AMD EPYC), summing to 11 min.", "Together these used 8.3 vCPU-hours.", "These runs were for 3 cuts of its faces together."]}}